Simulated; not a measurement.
{"formula": "La3BiO4Br4", "space_group": "Pmm2", "property": "spin–orbit splittings at the band edges", "method": {"name": "r²SCAN with spin–orbit coupling", "program": "dft", "known_error": "In our tests on 11 semiconductors with no atom heavier than tellurium, r²SCAN's split-off energies were typically 5% under the measured ones (in Carrier and Wei, arXiv:cond-mat/0403409), while its gaps are usually too narrow, and its spin splittings have had only one test against measurement (Sakano et al., arXiv:1205.3005)."}, "notes": ["The bands, and so the gap, were made self-consistent with spin–orbit coupling, with no atom moved.", "Coordinates of k are in the reciprocal axes of the conventional cell.", "The remaining notes are on the crystal's structure and ground state.", "Without spin–orbit coupling, a wide gap in r²SCAN+rVV10 of an oxide of Bi is typically within about 10% of the measured edge of absorption.", "With spin–orbit coupling a gap in r²SCAN+rVV10 is usually too narrow, so it needn't be nearer the real one than the gap without."], "caution": "The crystal's structure or ground state is in some doubt; see the notes after the results.", "structure": {"cell": {"a": 4.09, "b": 8.16, "c": 7.609}, "sites": [["La", "1a", 0, 0, 0], ["La", "2h", 0.5, 0.2495, 0.3295], ["Bi", "1b", 0, 0.5, 0.0209], ["O", "1c", 0.5, 0, 0.1664], ["O", "1d", 0.5, 0.5, 0.1624], ["O", "2g", 0, 0.2585, 0.1654], ["Br", "1a", 0, 0, 0.5183], ["Br", "1b", 0, 0.5, 0.5207], ["Br", "2h", 0.5, 0.2431, 0.803]], "relaxed_in": "r²SCAN+rVV10", "starting_structure": "a calculated one, made by putting other elements into a structure from the Materials Project or the Crystallography Open Database and relaxing it with the learned potential PET-OMat"}, "values": {"r²SCAN_gap_without_the_coupling_eV": 3.92, "r²SCAN_gap_with_the_coupling_eV": 3.22, "valence_top_at": "zone-boundary point k = (0, 0.5, 0)", "conduction_bottom_at": "near k = (0.14, 0.49, 0.49)", "valence_spin_splitting_meV": 0, "valence_spin_splitting_coefficient_α_eV_Å": 0.12, "conduction_spin_splitting_meV": 620}, "ground_state": {"method": "r²SCAN+rVV10", "program": "dft", "energy_above_hull_meV_per_atom": 7, "magnetic_order": "none"}, "notes_on_the_results": {"notes": ["Without the coupling, the valence edge at the zone-boundary point k = (0, 0.5, 0) has three levels within 331 meV. With it, the second pair of levels there lies 221 meV lower than the first, and the third 381 meV lower. The closest fit to one threefold level has a split-off energy of 170 meV. That doesn't count as a value, since levels so far apart may be unrelated, and fit by chance.", "Without the coupling, the conduction edge isn't a threefold level that lies clear of the other bands, so it gets no split-off energy.", "Spins at the valence edge: the band's two branches lie within 1 meV of each other. Near the zone-boundary point k = (0, 0.5, 0) they part by 2αk, with a linear coefficient α of 0.12 eV Å along [1 0 0] and next to nothing across it. The spins keep mostly to one axis, along [0 1 0]. Their component along it makes up 97% of their squared length, with each direction of k weighted by its splitting squared. Rashba's pattern makes up 33% of the spins' squared length, with the same weights.", "Spins at the conduction edge: the band's two branches lie 624 meV apart, with their spins along [0 1 0]. The edge is a valley away from the k-points at which time reversal makes them meet, so it has no linear coefficient. Of such points the band comes nearest to the edge at the zone-boundary point k = (0, 0.5, 0.5), 164 meV higher, near which its branches part by 2αk, with α of 1.52 eV Å along [1 0 0] and next to nothing across it.", "The remaining notes are on the crystal's structure and ground state.", "The crystal's strongest bonds, judged by their lengths, formed layers before its relaxation, and now form a three-dimensional network."]}, "run_times": {"this_property": ["r²SCAN single point, 2 runs (12 atoms): 10 s (32 k-points) and 24 s (160 k-points) on 4 vCPUs (Intel Xeon).", "r²SCAN single point with band energies, 2 runs (12 atoms, 32 k-points): 11 s (bands at 8 k-points) and 23 s (bands at 68 k-points) on 4 vCPUs.", "r²SCAN+SOC single point with band energies (12 atoms, 32 k-points, with a search for the band edges over many further k-points): 42 s on 16 vCPUs (AMD EPYC).", "Together these used 16 vCPU-minutes."]}}